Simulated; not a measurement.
{"formula": "CaLaPdGe2", "space_group": "C2/m", "property": "electric field gradients and quadrupole couplings", "method": {"name": "r²SCAN", "program": "our DFT code", "known_error": "In our tests on 74 crystals, 83 quadrupole couplings of various elements lay typically 10% from the measured ones, and within 25% four times in five, though small ones can be far off."}, "notes": ["The gradients are for atoms at rest. Vzz is the tensor's principal value of largest size. A coupling is the size of eQVzz/h, for the isotope's tabulated quadrupole moment Q (Stone, IAEA, INDC(NDS)-0833, 2021). A site's number counts its element's sites in the structure's order.", "The gradient at Pd is what is left of large parts that cancel. In our repeats of gradients over 0.3 × 10²¹ V/m² that passed our other checks, our DFT code's and VASP's sizes differed by over a quarter at 3 of 36 sites of Pd and 12 of 55 of Pt."], "caution": "Some of these results are doubtful; see the notes after them.", "structure": {"cell": {"a": 10.985, "b": 4.395, "c": 11.415, "beta": 120.71}, "sites": [["Ca", "4i", 0.1942, 0, 0.1018], ["La", "4i", 0.0515, 0, 0.345], ["Pd", "4i", 0.2519, 0, 0.6845], ["Ge", "4i", 0.371, 0, 0.4204], ["Ge", "4i", 0.4941, 0, 0.1098]], "relaxed_in": "r²SCAN", "starting_structure": "a calculated one from the Open Quantum Materials Database"}, "values": {"sites": {"Ca": {"Vzz_1e21_V_per_m2": -1.08, "asymmetry": 0.17, "isotope": "43Ca", "quadrupole_coupling_size_MHz": 1.07, "highest_NQR_line_MHz": 0.228}, "La": {"Vzz_1e21_V_per_m2": -5.08, "asymmetry": 0.75, "Vzz_axis": "at 42° to its shortest bond (to Ge)", "isotope": "139La", "quadrupole_coupling_size_MHz": 25.3, "highest_NQR_line_MHz": 5.1}, "Pd": {"Vzz_1e21_V_per_m2": 15.6, "asymmetry": 0.16, "isotope": "105Pd", "quadrupole_coupling_size_MHz": 249, "highest_NQR_line_MHz": 74.2}, "Ge1": {"Vzz_1e21_V_per_m2": -3.93, "asymmetry": 0.91, "isotope": "73Ge", "quadrupole_coupling_size_MHz": 18.6, "highest_NQR_line_MHz": 2.89}, "Ge2": {"Vzz_1e21_V_per_m2": 6.55, "asymmetry": 0.29, "isotope": "73Ge", "quadrupole_coupling_size_MHz": 31.1, "highest_NQR_line_MHz": 5.14}}}, "ground_state": {"method": "r²SCAN", "program": "our DFT code", "energy_above_hull_meV_per_atom": 0, "magnetic_order": "none"}, "notes_on_the_results": {"notes": ["At Ca, Pd, Ge1 and Ge2, a coarser mesh of k-points may change the gradient by up to a quarter, or by 0.04 × 10²¹ V/m² where it is small.", "Where the asymmetry is near 1, Vzz's sign and axis say little.", "The remaining notes are on the crystal's structure and ground state.", "The crystal's relaxation moved far from the starting structure."]}, "run_times": {"this_property": ["Our DFT code, r²SCAN single point with electric field gradients, 2 runs (10 atoms): 33 s (960 k-points) and 54 s (1,920 k-points) on 16 vCPUs (AMD EPYC)."]}}